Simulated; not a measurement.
{"material": "amorphous Co₃₈Ni₃₃B₂₉", "nominal_atomic_percent": {"B": 29.0, "Co": 38.0, "Ni": 33.0}, "how_its_cells_were_made": "The learned potential PET-OMat-S 1.0 cooled 4 melts of about 100 atoms (starting temperature 2500 to 2600 K) at 68 to 72 K/ps, with its pressure corrected to DFT's, to 45% of their starting temperature, and then to 300 K in a few ps. VASP, in r²SCAN at one k-point, with collinear spin from a ferromagnetic start, then relaxed each glass's atoms and volume at 0 K. So fast a quench leaves more disorder than a real glass has, and the composition may really crystallise or unmix.", "cell": "Number 1 of 4. One cell's values scatter about the glass's.", "atoms_in_the_cell": {"B": 29, "Co": 37, "Ni": 33}, "structure": {"method": "A learned potential's quench, relaxed in r²SCAN by VASP.", "cubic_cell_side_angstrom": 9.677, "positions_angstrom": {"B": [[9.49, 5.79, 6.24], [4.11, 4.76, 8.46], [0.93, 7.59, 2.91], [8.21, 0.34, 9.02], [5.99, 2.73, 9.58], [6.85, 8.11, 3.25], [6.58, 9.44, 9.5], [2.4, 3.58, 0.96], [4.81, 8.32, 6.45], [3.71, 0.64, 8.2], [3.74, 5.22, 4.39], [1.78, 4.84, 4.03], [6.99, 3.0, 3.34], [0.46, 4.3, 5.19], [8.94, 3.2, 1.08], [6.72, 4.88, 3.19], [6.51, 5.08, 6.35], [3.56, 2.21, 1.5], [1.52, 0.04, 5.88], [7.25, 0.9, 5.99], [5.23, 0.22, 3.42], [8.58, 7.27, 7.76], [2.47, 8.49, 2.97], [6.92, 5.6, 9.67], [3.27, 7.47, 9.28], [4.53, 2.59, 5.83], [1.73, 7.82, 8.41], [7.95, 6.27, 3.63], [0.86, 2.37, 8.01]], "Co": [[1.79, 5.73, 5.99], [0.73, 6.03, 8.31], [3.8, 7.65, 1.44], [0.21, 6.1, 4.12], [6.72, 6.58, 1.92], [3.14, 3.84, 2.8], [7.54, 8.97, 7.35], [3.54, 1.92, 4.0], [4.51, 2.67, 7.92], [0.0, 1.4, 0.11], [6.04, 6.23, 4.56], [0.51, 7.94, 6.75], [1.65, 7.99, 4.81], [9.12, 1.65, 2.49], [7.29, 1.52, 0.93], [8.19, 9.02, 1.3], [2.94, 8.77, 7.07], [3.52, 0.28, 2.28], [2.62, 6.47, 3.2], [5.94, 6.84, 7.16], [6.34, 8.83, 5.15], [2.9, 1.51, 6.56], [0.94, 3.01, 3.69], [2.53, 2.06, 9.17], [7.27, 7.5, 9.3], [8.07, 3.19, 8.91], [1.49, 0.62, 3.9], [2.73, 3.59, 5.33], [4.39, 3.74, 0.55], [8.01, 4.71, 5.11], [6.03, 4.4, 8.41], [2.43, 3.95, 7.63], [9.07, 6.9, 1.85], [8.67, 1.6, 7.33], [4.77, 7.84, 3.44], [9.56, 8.42, 9.12], [1.66, 1.87, 1.8]], "Ni": [[0.8, 2.06, 5.83], [9.64, 3.92, 7.07], [8.05, 7.1, 5.76], [1.49, 7.2, 0.8], [6.56, 1.36, 8.28], [5.03, 6.27, 9.62], [8.3, 2.31, 4.74], [2.73, 5.38, 0.16], [2.57, 9.31, 9.61], [4.75, 1.1, 0.2], [5.41, 2.11, 2.36], [9.12, 0.05, 5.46], [7.29, 0.46, 3.26], [3.79, 6.96, 5.42], [0.8, 3.75, 9.47], [3.69, 9.38, 4.83], [4.94, 8.62, 8.64], [1.1, 4.93, 1.97], [8.79, 8.29, 3.72], [3.33, 6.43, 7.7], [5.8, 9.0, 1.59], [5.9, 1.63, 4.68], [6.73, 4.05, 1.29], [8.79, 5.23, 0.4], [5.13, 0.6, 6.67], [7.99, 5.45, 7.71], [8.62, 4.19, 2.81], [4.74, 5.48, 2.46], [5.3, 3.87, 4.28], [6.62, 3.04, 6.48], [1.06, 0.41, 7.82], [0.85, 9.27, 1.81], [4.54, 4.75, 6.41]]}}, "density": {"method": "The volume that VASP's r²SCAN gave after the learned potential's quench.", "known_error": "Against 31 measured amorphous metals it was 3% high on average, and its root-mean-square error in a change was 9%.", "g_per_cm3": 8.12}}